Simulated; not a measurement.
{"formula": "Mg6Pd5As", "space_group": "Immm", "property": "electric field gradients and quadrupole couplings", "method": {"name": "r²SCAN", "program": "dft", "known_error": "In our tests on 74 crystals, 83 quadrupole couplings of various elements lay typically 10% from the measured ones, and within 25% four times in five, though small ones can be far off."}, "notes": ["The gradients are for atoms at rest. Vzz is the tensor's principal value of largest size. A coupling is the size of eQVzz/h, for the isotope's tabulated quadrupole moment Q (Stone, IAEA, INDC(NDS)-0833, 2021). A site's number counts its element's sites in the structure's order."], "caution": "Some of these results are doubtful; see the notes after them.", "values": {"sites": {"Mg1": {"Vzz_1e21_V_per_m2": 0.47, "asymmetry": 0.87, "isotope": "25Mg", "quadrupole_coupling_size_MHz": 2.25, "highest_NQR_line_MHz": 0.608}, "Mg2": {"Vzz_1e21_V_per_m2": 0.51, "asymmetry": 0.31, "isotope": "25Mg", "quadrupole_coupling_size_MHz": 2.46, "highest_NQR_line_MHz": 0.724}, "Pd1": {"Vzz_1e21_V_per_m2": null}, "Pd2": {"Vzz_1e21_V_per_m2": null}, "Pd3": {"Vzz_1e21_V_per_m2": null}, "As": {"Vzz_1e21_V_per_m2": -5.93, "asymmetry": 0.78, "Vzz_axis": "along b", "isotope": "75As", "quadrupole_coupling_size_MHz": 44.6, "highest_NQR_line_MHz": 24.4}}}, "structure": {"cell": {"a": 4.403, "b": 6.563, "c": 13.435}, "sites": [["Mg", "4g", 0, 0.2407, 0], ["Mg", "8l", 0, 0.2536, 0.3317], ["Pd", "2b", 0, 0.5, 0.5], ["Pd", "4i", 0, 0, 0.1655], ["Pd", "4j", 0.5, 0, 0.3288], ["As", "2c", 0.5, 0.5, 0]], "relaxed_in": "r²SCAN", "starting_structure": "a calculated one from the Alexandria database"}, "ground_state": {"method": "r²SCAN", "program": "dft", "energy_above_hull_meV_per_atom": 70, "magnetic_order": "none"}, "notes_on_the_results": {"notes": ["In 10²¹ V/m², Vzz comes out as +4.3 (asymmetry 0.33) at Pd1, +2.52 (asymmetry 0.48) at Pd2 and −0.68 (asymmetry 0.70) at Pd3. That isn't given as a value, since it's what is left of large parts that cancel, on which our codes have disagreed.", "By Löwdin's projections, As's p orbital along the axis of Vzz holds 1.56 electrons, and the two across it 1.48 each on average. These counts move charge from anions to cations, so they compare only between sites with like neighbours, and to about 0.03 electron. In our tests an imbalance of under 0.2 electron followed the gradient poorly.", "At Mg1 and Mg2, a coarser mesh of k-points may change the gradient by up to a quarter, or by 0.04 × 10²¹ V/m² where it is small.", "Where the asymmetry is near 1, Vzz's sign and axis say little."]}, "run_times": {"this_property": ["r²SCAN single point with electric field gradients, 2 runs (12 atoms): 11 s (480 k-points) and 16 s (960 k-points) on 16 vCPUs (AMD EPYC).", "r²SCAN single point (12 atoms, 480 k-points): 13 s on 16 vCPUs (AMD EPYC).", "Together these used 11 vCPU-minutes."]}}